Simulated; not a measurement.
{"formula": "Bi2O2(SeO4)", "space_group": "Ccce", "property": "electronic permittivity and Born charges", "method": {"name": "HSE06 perturbation theory, with the ions held, on the structure from r²SCAN", "program": "dft", "known_error": "In our tests of HSE06 on 19 crystals without moments, the electronic permittivity was typically 2% from the measured one, and at worst 35% too low."}, "notes": ["The indices and the reflectance, at normal incidence, hold well below the gap and above the vibrations, and the polarisability is by Clausius and Mossotti's relation. A single permittivity is a mean over directions, and the single index and the reflectance follow from the mean electronic permittivity. The principal indices are listed lowest first, and the birefringence is their spread.", "Tensors have x along a and y in the plane of a and b, and a Born tensor is that of the atom at its site's listed position, with a row for each direction of the field. An element's sites are numbered in the structure's order.", "The structure's stability wasn't tested in HSE06.", "The values leave out spin–orbit coupling.", "The remaining notes are on the crystal's structure and ground state.", "With spin–orbit coupling a gap in r²SCAN is usually too narrow, so it needn't be nearer the real one than the gap without."], "structure": {"origin_choice": 2, "cell": {"a": 5.727, "b": 15.22, "c": 5.746}, "sites": [["Bi", "8f", 0, 0.5788, 0.25], ["Se", "4a", 0, 0.25, 0.25], ["O", "8h", 0.25, 0, 0.0115], ["O", "16i", 0.1569, 0.1803, 0.4063]], "relaxed_in": "r²SCAN", "starting_structure": "a guess, made by putting other elements into another crystal's structure, and relaxing or resizing it with learned potentials"}, "values": {"electronic_permittivity": 4.82, "refractive_index": 2.2, "principal_refractive_indices": [2.164, 2.209, 2.215], "birefringence": 0.05, "reflectance_below_the_gap": 0.14, "electronic_polarisability_Å3_per_formula_unit": 16.8, "electronic_permittivity_tensor": [[4.9, 0, 0], [0, 4.68, 0], [0, 0, 4.88]], "born_charges_e": [{"site": "Bi", "mean": 4.85, "tensor": [[5.19, 0, -0.13], [0, 4.21, 0], [0.35, 0, 5.16]]}, {"site": "Se", "mean": 4.26, "tensor": [[3.86, 0, 0], [0, 5.07, 0], [0, 0, 3.84]]}, {"site": "O1", "mean": -2.93, "tensor": [[-3.33, -0.21, 0], [-0.25, -2.12, 0], [0, 0, -3.34]]}, {"site": "O2", "mean": -2.03, "tensor": [[-1.89, 0.77, -0.15], [0.68, -2.31, 0.67], [-0.15, 0.74, -1.87]]}]}, "ground_state": {"method": "r²SCAN", "program": "dft", "energy_above_hull_meV_per_atom": 8, "magnetic_order": "none"}, "notes_on_the_results": {"notes": ["The field's k-mesh was a little too coarse. So the response is corrected by two thirds of the change that r²SCAN shows from that mesh to a converged one, since HSE06's electronic permittivity changed by about that share in our tests. Uncorrected, its mean is 4.80.", "The remaining notes are on the crystal's structure and ground state.", "Without spin–orbit coupling, a wide gap in r²SCAN of an oxide of Bi is typically within about 10% of the measured edge of absorption."]}, "run_times": {"this_property": ["HSE06 single point (18 atoms, 3×3×3 k-mesh): 78 s on 16 vCPUs (Intel Xeon).", "HSE06 DFPT permittivity and Born charges with their ground state (18 atoms, 3×3×3 k-mesh): 22 min on 16 vCPUs (Intel Xeon).", "r²SCAN DFPT permittivity and Born charges with their ground state, 2 runs (18 atoms): 76 s (3×3×3 k-mesh) and 2.2 min (75 k-points, 144-point k-mesh for the field's response in a reduced basis) on 16 vCPUs.", "Together these used 7.1 vCPU-hours."]}}